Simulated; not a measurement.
{"formula": "RbK3Na2Br6", "space_group": "C2/m", "property": "Bader charges", "method": {"name": "r²SCAN+rVV10, with Bader's analysis of the density", "program": "our DFT code", "known_error": "In our tests on over 100 crystals, our DFT code's and VASP's mean charges of an element differed by 0.01 e in the median, and by about 0.3 e at most, in perchlorates, where our DFT code's match a calculation with all the electrons."}, "notes": ["A Bader charge is not an oxidation state: in a salt it's usually smaller, and in an alloy it also counts how the atoms share the space.", "Our own script averages the atoms' charges, and gives any maximum of the density on a bond between two like atoms of a non-metal or metalloid to those atoms.", "The remaining notes are on the crystal's structure and ground state.", "The gap of a halide in r²SCAN+rVV10 is typically 25 to 35% too narrow, by our tests."], "values": {"mean_charges_e": {"Rb": 0.82, "K": 0.83, "Na": 0.89, "Br": -0.85}, "mean_basin_volumes_Å3": {"Rb": 27.0, "K": 21.8, "Na": 10.5, "Br": 46.6}}, "structure": {"cell": {"a": 19.684, "b": 4.513, "c": 9.103, "beta": 103.32}, "sites": [["Rb", "2a", 0, 0, 0], ["K", "2c", 0, 0, 0.5], ["K", "4i", 0.3367, 0, 0.1693], ["Na", "4i", 0.3287, 0, 0.6586], ["Br", "4i", 0.1715, 0, 0.1053], ["Br", "4i", 0.172, 0, 0.5702], ["Br", "4i", 0.49, 0, 0.7346]], "relaxed_in": "r²SCAN+rVV10", "starting_structure": "a calculated one from the Alexandria database"}, "ground_state": {"method": "r²SCAN+rVV10", "program": "our DFT code", "energy_above_hull_meV_per_atom": 29, "magnetic_order": "none"}, "run_times": {"this_property": ["Our DFT code, r²SCAN+rVV10 single point with Bader charges (12 atoms, 108 k-points): 11 s on 16 vCPUs (Intel Xeon)."]}}